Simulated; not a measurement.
{"formula": "NdCuIn", "space_group": "P-62m", "property": "orbital make-up of the electronic states", "method": {"name": "r²SCAN, with Löwdin's projections of the states", "program": "our DFT code", "known_error": "In our tests on 61 crystals, our DFT code and VASP agreed within 0.05 eV on a centre and 1 point on a share nine times in ten, but another choice of orbitals often changes a share by 10 to 60% of itself, and typically moves a centre by 0.1 eV, or by 0.3 for an early metal's d and 0.7 for a metal's p."}, "notes": ["Our DFT code projects the states on free atoms' orbitals, made orthogonal by Löwdin's method, and our own script averages over energy, so counts and shares are approximate.", "A shell's centre is the mean energy of the middle 80% of its filled states, over all its element's atoms, and its marks are the means around their 10% and 90% points. Its count includes its share of the bonds, so a formally empty shell has one too.", "Energies are from the Fermi level, and states are counted down to −12 eV, or −17 for Nd 5d, In 5s and In 5p. A shell may have gaps between its marks, so its centre is a mean and needn't be a level. Weight in a distant band can pull a mark far out, and the centre too.", "Densities of states are of both spins, and are converged to about 5%, except beside narrow peaks and in dips. Those at the Fermi level are averaged over about 0.1 eV, so beside a steep edge they take in its tail.", "The rest of the states lies in shells that aren't named, such as most elements' outer s, or in no orbital, as between the atoms. Most metals' empty p shells aren't projected on, so their neighbours' counts and shares take in part of that weight.", "The d shell of Nd is wide enough to take in part of the neighbours' states, so its weight in the filled states and at the Fermi level can be too high.", "These states are calculated without spin–orbit coupling, which would split In 5p.", "The remaining notes are on the crystal's structure and ground state.", "Nd is calculated as trivalent, with its 4f electrons held in the core, so their moment and levels are left out. Its PAW file is pslibrary's, regenerated with an added f projector that was set by agreement with VASP."], "values": {"filled_shells": {"Nd 5d": {"electrons_per_atom": 2.3, "centre_eV": -1.97, "lower_mark_eV": -5.0, "upper_mark_eV": -0.2}, "Cu 3d": {"electrons_per_atom": 9.7, "centre_eV": -3.16, "lower_mark_eV": -3.5, "upper_mark_eV": -2.7}, "In 5s": {"electrons_per_atom": 1.2, "centre_eV": -5.68, "lower_mark_eV": -7.8, "upper_mark_eV": -2.2}, "In 5p": {"electrons_per_atom": 2.4, "centre_eV": -2.19, "lower_mark_eV": -5.4, "upper_mark_eV": -0.4}}, "states_at_the_fermi_level_per_eV_per_atom": 0.58, "mean_states_per_eV_per_atom_in_ranges_from_the_fermi_level": {"−1.5 to 0 eV": 0.62, "−0.3 to 0 eV": 0.66, "0 to 0.3 eV": 0.51, "0 to 1.5 eV": 0.54}, "shares_at_the_fermi_level_percent": {"Nd 5d": 52, "In 5p": 29, "Cu 3d": 5, "In 5s": 1, "the rest": 13}, "states_at_the_fermi_level_per_eV_per_atom_of_its_element": {"Nd 5d": 0.9, "Cu 3d": 0.086, "In 5s": 0.023, "In 5p": 0.51}}, "structure": {"cell": {"a": 7.509, "c": 4.133}, "sites": [["Nd", "3f", 0.4147, 0, 0], ["Cu", "1a", 0, 0, 0], ["Cu", "2d", "1/3", "2/3", 0.5], ["In", "3g", 0.7543, 0, 0.5]], "relaxed_in": "r²SCAN", "starting_structure": "a calculated one from the Materials Project"}, "ground_state": {"method": "r²SCAN", "program": "our DFT code", "energy_above_hull_meV_per_atom": 0, "magnetic_order_without_4f_moments": "none"}, "notes_on_the_results": {"notes": ["Within 1.5 eV of the Fermi level the density of states, per eV and atom and averaged over about 0.1 eV, is highest (0.71) at +1.25 eV. Within 1.5 eV of the Fermi level it is lowest (0.34) at +0.75 eV."]}, "run_times": {"this_property": ["Our DFT code, r²SCAN single point with density of states (9 atoms, 324 k-points, 1,600-point k-mesh for the density of states): 31 s on 16 vCPUs (AMD EPYC)."]}}